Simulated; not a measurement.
{"formula": "USb2O6", "space_group": "C2/m", "property": "Seebeck coefficient against doping and temperature", "of": {"carriers": "holes"}, "method": {"name": "Boltzmann equation at a constant relaxation time, on r²SCAN's bands with spin–orbit coupling and without rVV10", "program": "The DFT code and BoltzTraP2 26.3.1", "known_error": "In our only tests with gaps over 1 eV in r²SCAN, on three oxides and TiCoSb, whose gaps reach 2.2 eV, it fell short of all 14 measured coefficients, typically by a third."}, "notes": ["BoltzTraP2 interpolated the bands from 168 k-points that symmetry leaves distinct, and misses further points near the edges by about 1 meV.", "Each mass is that of one parabolic band with as many holes and the same conductivity or Seebeck coefficient. Those are of the holes alone, and count the undoped crystal's own among them.", "The values without an axis are for grains of all orientations side by side. In so low a symmetry the axes are the conductivity's principal ones, which are found anew at each doping and temperature.", "While one sign of carrier conducts, the coefficient depends on how the relaxation time changes with energy, and not on its length. The second set of values has scattering in proportion to the density of states, which in doped crystals missed measurements by more, nearly always falling short, and sometimes had the wrong sign.", "The highest power factor is sought among the dopings of 10¹⁷ to 10²¹ per cm³ that give the coefficient the carriers' own sign, and leave the Fermi level within 0.5 eV of the gap.", "Doping only moves the Fermi level in the static crystal's bands, which is crude at 10²¹ per cm³. Phonon drag and polarons are left out, and whether the crystal can be so doped or so heated isn't calculated.", "The remaining notes are on the crystal's structure and ground state.", "Where empty 5f levels set the gap, that in r²SCAN+rVV10 can be far narrower than a hybrid functional's, and we haven't tested it against measurement.", "With spin–orbit coupling a gap in r²SCAN+rVV10 is usually too narrow, so it needn't be nearer the real one than the gap without."], "caution": "Some of these results are doubtful; see the notes after them.", "structure": {"cell": {"a": 13.542, "b": 3.975, "c": 5.054, "beta": 103.96}, "sites": [["U", "2a", 0, 0, 0], ["Sb", "4i", 0.3085, 0, 0.2646], ["O", "4i", 0.0837, 0, 0.3402], ["O", "4i", 0.1962, 0, 0.9039], ["O", "4i", 0.4321, 0, 0.1277]], "relaxed_in": "r²SCAN+rVV10", "starting_structure": "a measured one from the Crystallography Open Database"}, "values": {"net_doping_per_cm3": [1e+18, 1e+19, 1e+20, 1e+21], "seebeck_coefficient_microvolt_per_K": {"300 K": [502, 306, 131, 36], "600 K": [596, 399, 210, 72], "900 K": [636, 456, 263, 103]}, "seebeck_coefficient_with_scattering_by_density_of_states_microvolt_per_K": {"300 K": [448, 254, 89, 6], "600 K": [537, 340, 154, 22], "900 K": [576, 391, 199, 44]}, "seebeck_coefficient_by_axis_microvolt_per_K": {"best conducting": {"300 K": [502, 306, 130, 32], "600 K": [593, 395, 206, 63], "900 K": [632, 448, 254, 92]}, "second": {"300 K": [503, 308, 133, 43], "600 K": [601, 404, 215, 84], "900 K": [640, 466, 274, 118]}, "third": {"300 K": [502, 307, 132, 38], "600 K": [598, 401, 212, 74], "900 K": [644, 460, 267, 106]}}, "conductivity_over_relaxation_time_1e18_per_ohm_m_s": {"300 K": [0.027, 0.27, 2.6, 19], "600 K": [0.025, 0.25, 2.4, 18], "900 K": [0.026, 0.22, 2.2, 17]}, "conductivity_over_relaxation_time_by_axis_1e18_per_ohm_m_s": {"best conducting": {"300 K": [0.043, 0.43, 4.1, 29], "600 K": [0.039, 0.39, 3.7, 27], "900 K": [0.04, 0.34, 3.3, 24]}, "second": {"300 K": [0.024, 0.24, 2.3, 18], "600 K": [0.022, 0.22, 2.1, 18], "900 K": [0.024, 0.2, 2.0, 18]}, "third": {"300 K": [0.015, 0.15, 1.4, 11], "600 K": [0.014, 0.14, 1.3, 10], "900 K": [0.015, 0.12, 1.2, 9.9]}}, "undoped_seebeck_coefficient_microvolt_per_K": {"900 K": 699}, "undoped_seebeck_coefficient_with_scattering_by_density_of_states_microvolt_per_K": {"900 K": 658}, "undoped_seebeck_coefficient_by_axis_microvolt_per_K": {"best conducting": {"900 K": 711}, "second": {"900 K": 664}, "third": {"900 K": 724}}, "undoped_conductivity_over_relaxation_time_1e18_per_ohm_m_s": {"900 K": 0.01}, "undoped_conductivity_over_relaxation_time_by_axis_1e18_per_ohm_m_s": {"best conducting": {"900 K": 0.015}, "second": {"900 K": 0.0096}, "third": {"900 K": 0.0056}}, "undoped_carriers_of_each_sign_per_cm3": {"900 K": 4.5e+17}, "fermi_level_below_the_valence_band_top_eV": {"300 K": [-0.09, -0.02, 0.06, 0.28], "600 K": [-0.23, -0.11, 0.03, 0.27], "900 K": [-0.39, -0.22, -0.03, 0.24]}, "conductivity_mass_in_electron_masses": {"300 K": [1.0, 1.0, 1.1, 1.5], "600 K": [1.1, 1.1, 1.2, 1.5], "900 K": [1.3, 1.3, 1.3, 1.6]}, "seebeck_mass_in_electron_masses": {"300 K": [1.1, 1.1, 1.1, 1.2], "600 K": [1.1, 1.1, 1.1, 1.2], "900 K": [1.2, 1.2, 1.2, 1.2]}, "highest_power_factor_over_relaxation_time_1e10_W_per_m_K2_s": {"300 K": 4.5, "600 K": 12, "900 K": 20}, "doping_at_that_power_factor_per_cm3": {"300 K": 9e+19, "600 K": 3e+20, "900 K": 5e+20}, "seebeck_coefficient_at_that_power_factor_microvolt_per_K": {"300 K": 136, "600 K": 139, "900 K": 149}, "gap_of_these_bands_eV": 1.24}, "ground_state": {"method": "r²SCAN+rVV10", "program": "dft", "energy_above_hull_meV_per_atom": 7, "magnetic_order": "none"}, "notes_on_the_results": {"notes": ["The undoped crystal's own electrons and holes change the coefficient by 10 μV/K or more up to 10¹⁸ per cm³ at 900 K, and the second set's often at heavier doping and lower temperature too. Those values hang on the gap, and on giving electrons and holes the same relaxation time. r²SCAN usually makes a gap too narrow. HSE06 gives these bands a gap of 2.43 eV.", "The bands have a gap of 1.24 eV, against a gap of 1.42 eV without spin–orbit coupling. r²SCAN puts empty f bands too low and filled ones too high, so these results would be unreliable if the narrow f bands of U lay near a band edge, which this calculation doesn't tell.", "Within 0.3 eV of their top, the valence bands have maxima at Γ (one valley).", "The undoped values hang on the gap, and the coefficient above all on the assumption that electrons and holes have the same relaxation time. At 300 and 600 K the gap is too wide for the sums to give them."]}, "run_times": {"this_property": ["r²SCAN single point, 2 runs (9 atoms): 5 s (72 k-points) and 30 s (336 k-points) on 4 vCPUs.", "r²SCAN single point with band energies, 2 runs (9 atoms, 72 k-points): 9 s (bands at 20 k-points) and 16 s (bands at 137 k-points) on 4 vCPUs (AMD EPYC).", "r²SCAN+SOC single point with band energies, 2 runs (9 atoms, 72 k-points): 17 s (bands at 95 k-points) and 17 s (bands at 101 k-points) on 16 vCPUs (AMD EPYC).", "BoltzTraP2, band interpolation and Boltzmann transport (9 atoms, 6 bands, 168 irreducible k-points): 5 s on 4 vCPUs (AMD EPYC).", "BoltzTraP2, band interpolation and search for valleys (9 atoms, 6 bands, 168 irreducible k-points): 3 s on 4 vCPUs (AMD EPYC).", "Together these used 14 vCPU-minutes."]}}